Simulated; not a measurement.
{"formula": "Na2TiO3", "space_group": "C2/c", "property": "orbital make-up of the electronic states", "method": {"name": "r²SCAN, with Löwdin's projections of the states", "program": "our DFT code", "known_error": "In our tests on 61 crystals, our DFT code and VASP agreed within 0.05 eV on a centre and 1 point on a share nine times in ten, but another choice of orbitals often changes a share by 10 to 60% of itself, and typically moves a centre by 0.1 eV, or by 0.3 for an early metal's d and 0.7 for a metal's p."}, "notes": ["Our DFT code projects the states on free atoms' orbitals, made orthogonal by Löwdin's method, and our own script averages over energy, so counts and shares are approximate.", "A shell's centre is the mean energy of the middle 80% of its filled states, over all its element's atoms, and its marks are the means around their 10% and 90% points. Its count includes its share of the bonds, so a formally empty shell has one too.", "What a shell has below the lowest energy that is counted, as in the 2s bands of N, O and F, is left out, so its count can be short.", "Energies are from the valence-band top, and states are counted down to −12 eV. A shell may have gaps between its marks, so its centre is a mean and needn't be a level. Weight in a distant band can pull a mark far out, and the centre too.", "The shares of the highest filled and the lowest empty state are means over any states that are degenerate with them. Those within 0.3 eV can differ, since a flatter band nearby can outweigh that state.", "The rest of the states lies in shells that aren't named, such as most elements' outer s, or in no orbital, as between the atoms. Most metals' empty p shells aren't projected on, so their neighbours' counts and shares take in part of that weight.", "The remaining notes are on the crystal's structure and ground state.", "In a wide-gap oxide of Ti, V, Nb, Ta, Mo or W, the gap in r²SCAN is typically 0 to 15% below the measured edge of absorption, by our tests."], "structure": {"cell": {"a": 9.891, "b": 6.445, "c": 5.531, "beta": 115.64}, "sites": [["Na", "8f", 0.1651, 0.0828, 0.0637], ["Ti", "4e", 0, 0.4161, 0.25], ["O", "4e", 0, 0.1415, 0.25], ["O", "8f", 0.1364, 0.4483, 0.065]], "relaxed_in": "r²SCAN", "starting_structure": "a calculated one from the Materials Cloud three-dimensional crystals database, as copied in the data set Massive Atomic Diversity"}, "values": {"filled_shells": {"Ti 3d": {"electrons_per_atom": 2.0, "centre_eV": -2.32, "lower_mark_eV": -3.1, "upper_mark_eV": -1.3}, "O 2p": {"electrons_per_atom": 5.0, "centre_eV": -1.53, "lower_mark_eV": -2.8, "upper_mark_eV": -0.3}}, "shares_within_0.3_eV_of_the_valence_band_top_percent": {"O 2p": 97, "Ti 3d": 1, "the rest": 2}, "shares_within_0.3_eV_of_the_conduction_band_bottom_percent": {"Ti 3d": 80, "O 2p": 14, "the rest": 5}, "shares_of_the_highest_filled_state_percent": {"O 2p": 97, "Ti 3d": 1, "the rest": 1}, "shares_of_the_lowest_empty_state_percent": {"Ti 3d": 80, "O 2p": 11, "the rest": 9}}, "ground_state": {"method": "r²SCAN", "program": "our DFT code", "energy_above_hull_meV_per_atom": 0, "magnetic_order": "none"}, "run_times": {"this_property": ["Our DFT code, r²SCAN single point with density of states (12 atoms, 5×5×5 k-mesh, 11×11×11 k-mesh for the density of states): 17 s on 16 vCPUs (AMD EPYC)."]}}